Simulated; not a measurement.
{"reaction": "ReCl(CO)5 → Re(CO)5 + Cl", "what": "Loss of Cl from pentacarbonylchlororhenium as a radical, in the gas", "ligands": {"CO": "carbonyl"}, "about": "Each species is calculated as one uncharged molecule in vacuum, in its lowest form found, whatever its form in a real solid, liquid or vapour. Molecules are chosen to fill series, and some have never been made.", "series": ["Loss of X from Re(CO)5X as a radical, in the gas"], "method": {"program": "The DFT code, in Gaussian basis sets, with all electrons and scalar relativity (X2C).", "structures": "Shapes, conformers and spins were searched with the learned potential OrbMol-v2. The lowest few of each spin were then relaxed in PBE0-D3(BJ), which also gave the harmonic vibrations. That used x2c-TZVPPall on C and H, and the energies' basis on other atoms.", "energies": "Single points on those structures, each with a search for lower electronic states, in x2c-TZVPPall (quadruple zeta from K on) with added diffuse functions, and with no counterpoise correction. Open shells are unrestricted, and so is a singlet where that lowers it. Each species has the spin that is lowest in ωB97M-V, which is the main method. ωB97M(2) is a double hybrid. Its second-order term can fail badly for a partly filled d shell, above all in the first row.", "CCSD(T)": "On restricted Hartree–Fock orbitals, in x2c-TZVPPall, plus MP2's change on going to x2c-QZVPPall with added diffuse functions. Hf to Hg instead have cc-pwCVTZ-PP and cc-pwCVQZ-PP, with core potentials. The valence is correlated, with any shells just under it, and the rest is frozen. It isn't extrapolated to a complete basis.", "thermal_terms": "An ideal gas at 1 bar, of rigid rotors with PBE0-D3(BJ)'s unscaled harmonic vibrations. The entropy of modes under about 100 cm⁻¹ is damped by Grimme's formula. Only one conformer counts, so entropies and free energies of floppy molecules are rough. All the methods share these terms, and the spin–orbit shift.", "charges_and_bond_orders": "Intrinsic charges and spin populations come from the DFT code's own form of intrinsic atomic orbitals, and bond orders are Wiberg–Mayer indices in similar orbitals.", "spin_orbit_coupling": "Its shift is that of self-consistent two-component PBE0, in a triple-zeta basis with spin–orbit core potentials on heavy atoms. A light degenerate radical has its first-order lowering instead, and a free F, Cl or Br atom has its hydride's shift plus that lowering (an atom's from the DFT code's built-in PBE atom)."}, "check_against_measurements": "On 30 measured transition metals' bond enthalpies (nearly all to F, Cl or methyl, and none of them to Zr or Hf), ωB97M-V is off by a mean of 18 kJ/mol (4.8%), and passes the marks that were set beforehand. Its changes between like molecules are 23% off, and 47 of the 49 clear ones have the right sign. The other methods' mean errors are PBE0-D3(BJ) 3.7%, r²SCAN-D4 6.2%, ωB97M(2) 5.3%, CCSD(T) 3.8% on 25. CCSD(T)'s leaves out 1 case with a free Cu atom or opposed spins, withheld by a rule made after this check showed that such values can be far off.", "check_of_the_search": "Of 139 random reactions that were searched again, with 2.5 times the effort and other random starts, 0 of 263 species and 2 of 32 saddles came out over 4 kJ/mol lower. The largest fall in a barrier was 41 kJ/mol (13%). The reaction enthalpies moved by a mean of 0.1 kJ/mol (0.04%). That leaves out 1 whose repeat hadn't ended.", "products_less_reactants": {"enthalpy_at_298_K_kJ_per_mol": {"ωB97M-V": 363.3, "PBE0-D3(BJ)": 342.5, "r²SCAN-D4": 342.1, "ωB97M(2)": 368.4, "CCSD(T)": 360.4}, "agreement": "The 5 values agree on its sign. They span 26 kJ/mol, or 7% of ωB97M-V's.", "its_parts_kJ_per_mol": {"ωB97M-V electronic energy": 371.4, "spin–orbit shift": -4.5, "PBE0-D3(BJ) zero-point energy": -5.0, "heating to 298 K": 1.4}, "PBE0-D3(BJ)_entropy_at_298_K_J_per_mol_K": 135, "ωB97M-V_Gibbs_energy_at_1_bar_kJ_per_mol": {"298 K": 323, "500 K": 294, "700 K": 266}, "D3(BJ)_dispersion's_part_of_PBE0's_value_kJ_per_mol": 7.0}, "the_broken_bond_in_PBE0-D3(BJ)": {"ligand": "Cl", "distances_Å": {"Re–Cl": 2.458}, "bond_order": 0.41, "relaxed_force_constant_N_per_m": 176, "ligand's_intrinsic_charge_e": -0.54, "ligand's_Bader_charge_e": -0.62, "electronic_energy_to_part_the_unrelaxed_fragments_kJ_per_mol": 358, "their_relaxation_afterwards_kJ_per_mol": {"the rest": -8, "the ligand": 0}}, "ceilings_on_the_rate": {"method": "A rough ceiling, as no path was searched: the equilibrium constant, times the rate at which the two products would rejoin if every collision of hard spheres 5 Å across did so, and at most kT/h. A barrier to rejoining, a change of spin or the need to line up makes the real rate lower, perhaps by powers of ten. It's the forward rate alone, in the high-pressure limit, so a small molecule at a reactor's pressure can be far slower, and a surface far faster. The rates aren't checked against measurements, and an error of 10 kJ/mol changes one 8-fold at 300 °C. The methods share their entropies, whose error can be tenfold too, and isn't in the spread.", "200 °C": {"log10_of_the_rate_per_s": {"ωB97M-V": -23.1, "PBE0-D3(BJ)": -20.8, "r²SCAN-D4": -20.8, "ωB97M(2)": -23.7, "CCSD(T)": -22.8}, "spread_across_methods_in_powers_of_ten": 2.9, "in_ωB97M-V": {"set_by": "the products' parting", "ΔH_kJ_per_mol": 363, "log10_of_the_prefactor_of_exp(−ΔH/RT)_per_s": 17.0}}, "300 °C": {"log10_of_the_rate_per_s": {"ωB97M-V": -16.1, "PBE0-D3(BJ)": -14.2, "r²SCAN-D4": -14.2, "ωB97M(2)": -16.6, "CCSD(T)": -15.8}, "spread_across_methods_in_powers_of_ten": 2.4, "in_ωB97M-V": {"set_by": "the products' parting", "ΔH_kJ_per_mol": 363, "log10_of_the_prefactor_of_exp(−ΔH/RT)_per_s": 17.0}}, "400 °C": {"log10_of_the_rate_per_s": {"ωB97M-V": -11.2, "PBE0-D3(BJ)": -9.6, "r²SCAN-D4": -9.5, "ωB97M(2)": -11.6, "CCSD(T)": -10.9}, "spread_across_methods_in_powers_of_ten": 2.0, "in_ωB97M-V": {"set_by": "the products' parting", "ΔH_kJ_per_mol": 363, "log10_of_the_prefactor_of_exp(−ΔH/RT)_per_s": 17.0}}}, "species": [{"species": "ReCl(CO)5", "name": "pentacarbonylchlororhenium", "formula": "C5ClO5Re", "spin": "singlet", "spins_tried": ["singlet", "triplet", "quintet"], "starts_relaxed": {"by the learned potential": 28, "by DFT, until clearly higher": 3}, "in_PBE0-D3(BJ)": {"bonds_to_the_centre": [{"ligand": "Cl", "count": 1, "distances_Å": {"Re–Cl": 2.458}, "bond_order": 0.41, "relaxed_force_constant_N_per_m": 176, "ligand's_intrinsic_charge_e": -0.54}, {"ligand": "CO", "count": 4, "distances_Å": {"Re–C": 2.003}, "bond_order": 0.79, "relaxed_force_constant_N_per_m": 235, "ligand's_intrinsic_charge_e": 0.04}, {"ligand": "CO", "count": 1, "distances_Å": {"Re–C": 1.928}, "bond_order": 1.05, "relaxed_force_constant_N_per_m": 367, "ligand's_intrinsic_charge_e": -0.09}], "angles_degrees": {"C–Re–C": [90, 92, 175], "C–Re–Cl": [88, 180]}, "centre's_charge_e": {"intrinsic": 0.47, "Bader": 1.41}, "dipole_moment_D": 2.78, "highest_filled_level_eV": -7.33, "orbital_gap_eV": 4.77, "zero_point_energy_kJ_per_mol": 115.8, "entropy_at_298_K_J_per_mol_K": 477, "strongest_harmonic_infrared_bands_[cm⁻¹,km/mol]": [[315, 23], [380, 140], [623, 215], [2085, 1046], [2142, 3336]], "atoms_Å": "Re 0.000 0.000 0.000; Cl -1.732 -1.686 -0.443; C 1.195 -1.027 -1.237; O 1.861 -1.615 -1.937; C 1.359 1.323 0.348; O 2.165 2.108 0.554; C -1.316 0.910 1.206; O -2.066 1.416 1.884; C 0.603 -1.146 1.528; O 0.935 -1.801 2.389; C -0.724 1.028 -1.560; O -1.141 1.600 -2.442"}}, {"species": "Re(CO)5", "name": "pentacarbonylrhenium", "formula": "C5O5Re", "spin": "doublet", "⟨S²⟩_in_ωB97M-V": 0.758, "spins_tried": ["doublet", "quartet"], "starts_relaxed": {"by the learned potential": 22, "by DFT, until clearly higher": 4}, "in_PBE0-D3(BJ)": {"bonds_to_the_centre": [{"ligand": "CO", "count": 4, "distances_Å": {"Re–C": 1.99}, "bond_order": 0.85, "relaxed_force_constant_N_per_m": 274, "ligand's_intrinsic_charge_e": -0.09}, {"ligand": "CO", "count": 1, "distances_Å": {"Re–C": 1.908}, "bond_order": 1.09, "relaxed_force_constant_N_per_m": 376, "ligand's_intrinsic_charge_e": -0.08}], "angles_degrees": {"C–Re–C": [89, 95, 169]}, "centre's_charge_e": {"intrinsic": 0.42, "Bader": 1.19}, "centre's_intrinsic_spin_population": 0.33, "dipole_moment_D": 0.62, "highest_filled_level_eV": -5.99, "orbital_gap_eV": 2.3, "zero_point_energy_kJ_per_mol": 110.8, "entropy_at_298_K_J_per_mol_K": 446, "strongest_harmonic_infrared_bands_[cm⁻¹,km/mol]": [[417, 62], [605, 106], [615, 98], [2086, 1033], [2094, 3884]], "atoms_Å": "Re 0.000 0.000 0.000; C -1.432 -1.241 -0.609; O -2.253 -1.944 -0.964; C 1.252 -0.836 -1.302; O 1.965 -1.307 -2.054; C 1.324 1.452 0.314; O 2.078 2.288 0.485; C -1.360 1.047 1.007; O -2.141 1.651 1.574; C 0.545 -1.066 1.486; O 0.871 -1.705 2.376"}}, {"species": "Cl", "name": "chlorine atom", "formula": "Cl", "smiles": "[Cl]", "spin": "doublet", "⟨S²⟩_in_ωB97M-V": 0.752}], "run_times": ["search over shapes, conformers and spins, with the learned potential OrbMol-v2, 2 runs (11 to 12 atoms): 52 to 60 s each on 4 vCPUs (AMD EPYC).", "PBE0-D3(BJ) relaxations and vibrations, in the DFT code, 2 runs (11 to 12 atoms): 1,449 to 2,221 s each on 8 vCPUs (AMD EPYC).", "single points in four functionals, with PBE0's charges and bond orders, in the DFT code, 2 runs (11 to 12 atoms): 106 to 263 s each on 8 vCPUs (AMD EPYC).", "PBE0-D3(BJ) relaxations and vibrations, in the DFT code (1 atoms): 5 s on 4 vCPUs (Intel Xeon).", "single points in four functionals, with PBE0's charges and bond orders, in the DFT code (1 atoms): 7 s on 4 vCPUs (Intel Xeon).", "PBE0 single points without and with spin–orbit coupling, in the DFT code, 2 runs (11 to 12 atoms): 28 to 29 s each on 8 vCPUs (AMD EPYC).", "CCSD(T) in a triple-zeta basis, and MP2 in a quadruple-zeta one, in the DFT code (12 atoms): 539 s on 32 vCPUs (AMD EPYC).", "CCSD(T) in a triple-zeta basis, and MP2 in a quadruple-zeta one, in the DFT code (11 atoms): 67 s on one H200.", "PBE0 single points without and with spin–orbit coupling, in the DFT code (2 atoms): 3 s on 4 vCPUs (AMD EPYC).", "CCSD(T) in a triple-zeta basis, and MP2 in a quadruple-zeta one, in the DFT code (1 atoms): 4 s on 4 vCPUs (AMD EPYC).", "PBE0-D3(BJ) single points of the two unrelaxed fragments, in the DFT code (11 atoms): 37 s on 4 vCPUs (AMD EPYC)."]}